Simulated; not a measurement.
{"formula": "Pd6AlSe2", "space_group": "I4mm", "property": "plasma frequency and Fermi velocity", "method": {"name": "r²SCAN", "program": "The DFT code and BoltzTraP2 26.3.1", "known_error": "In our tests on 28 metals, its plasma frequencies missed the measured ones by 13% in the median and were mostly too high, most of all in the magnets Fe and FeSn, at 1.7 and 2.6 times the measured."}, "notes": ["BoltzTraP2 interpolated the bands from 335 irreducible k-points. The sums over the Fermi surface are at 300 K, without spin–orbit coupling. The plasma frequency is Drude's, unscreened. All electrons are taken to have one mean free path λ, which isn't calculated. Correlations that make electrons heavier are left out."], "values": {"plasma_frequency_eV": 2.83, "rms_fermi_velocity_1e5_m_per_s": 3.41, "resistivity_times_mean_free_path_1e-16_ohm_m2": 22.2, "lowest_plasma_frequency_eV": 1.98, "highest_plasma_frequency_eV": 3.17, "resistivity_times_mean_free_path_along_best_axis_1e-16_ohm_m2": 17.4, "resistivity_times_mean_free_path_along_worst_axis_1e-16_ohm_m2": 49.2}, "structure": {"cell": {"a": 3.925, "c": 19.82}, "sites": [["Pd", "2a", 0, 0, 0], ["Pd", "2a", 0, 0, 0.2945], ["Pd", "4b", 0, 0.5, 0.0952], ["Pd", "4b", 0, 0.5, 0.4047], ["Al", "2a", 0, 0, 0.4981], ["Se", "2a", 0, 0, 0.1722], ["Se", "2a", 0, 0, 0.8176]], "relaxed_in": "r²SCAN", "starting_structure": "a calculated one, made by putting other elements into a structure from the Materials Project or the Crystallography Open Database and relaxing it with the learned potential PET-OMat"}, "ground_state": {"method": "r²SCAN", "program": "dft", "energy_above_hull_meV_per_atom": 28, "magnetic_order": "none"}, "notes_on_the_results": {"notes": ["The plasma frequency is 3.17 eV in the ab plane and 1.98 along c, with a root mean square of 2.83. On their own k-mesh, these sums have 0.45 states per eV and atom at the Fermi level.", "The resistivity times λ is 17.4 × 10⁻¹⁶ Ω m² in the ab plane and 49.2 along c, with a harmonic mean of 22.2."]}, "run_times": {"this_property": ["r²SCAN single point with band energies (9 atoms, 288 k-points, bands at 65 k-points): 23 s on 4 vCPUs (AMD EPYC).", "r²SCAN single point with band energies, 4 runs (9 atoms, 288 k-points): from 13 s (bands at 335 k-points) to 32 s (bands at 320 k-points) on 16 vCPUs (AMD EPYC), summing to 83 s.", "BoltzTraP2, band interpolation and Boltzmann transport, 3 runs (9 atoms, 6 bands): from 4 s (65 irreducible k-points) to 5 s (335 irreducible k-points) on 4 vCPUs (AMD EPYC), summing to 14 s.", "Together these used 25 vCPU-minutes."]}}